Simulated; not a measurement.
{"formula": "ScAl7N8", "space_group": "Cm", "property": "a calculation that gave no result", "of": {"calculation": "a search for hops in a learned potential", "settings": {"ion": "Sc", "by": "vacancy"}}, "method": {"name": "a search for hops in a learned potential, for the crystal as relaxed in r²SCAN", "program": "UPET 0.3.1, and the DFT code"}, "notes": ["The remaining notes are on the crystal's structure and ground state.", "The gap in r²SCAN is typically 20 to 30% too narrow, by our tests."], "structure": {"cell": {"a": 10.037, "b": 6.321, "c": 7.426, "beta": 132.42}, "sites": [["Sc", "2a", 0, 0, 0], ["Al", "2a", 0.0914, 0, 0.6677], ["Al", "2a", 0.5068, 0, 0.0055], ["Al", "2a", 0.5827, 0, 0.6645], ["Al", "4b", 0.2544, 0.253, 0.5017], ["Al", "4b", 0.3413, 0.2476, 0.1728], ["N", "2a", 0.2063, 0, 1.0004], ["N", "2a", 0.2828, 0, 0.6683], ["N", "2a", 0.7004, 0, 0.0034], ["N", "2a", 0.762, 0, 0.6476], ["N", "4b", 0.0329, 0.2643, 0.1804], ["N", "4b", 0.4455, 0.2523, 0.5033]], "relaxed_in": "r²SCAN", "starting_structure": "an ordered model of a disordered alloy, made by putting other elements into a structure from the Materials Project or the Crystallography Open Database and relaxing it with the learned potential PET-OMat"}, "ground_state": {"method": "r²SCAN", "program": "dft", "energy_above_hull_meV_per_atom": 84, "magnetic_order": "none"}, "notes_on_the_results": {"notes": ["No barrier is given for Sc by vacancies, since the search in the learned potential failed to reach the saddle of a hop that may decide the barrier, and a second search, in PET-OMat, gave no sound path either. So DFT had no sound path to calculate. The search ran in the learned potential PET-MAD, in a supercell of 64 atoms that repeats every 9.8 Å, with the crystal's lattice held. The potential has no notion of charge. Halfway along, and roughly relaxed by the potential in the smaller cell, one hop whose saddle wasn't reached lies at 4.93 eV. The search broke down there, so that is no result. Its band had its highest image at 6.48 eV when given up, which is no result either. Every barrier, place, length and energy here, but the perfect crystal's, comes from structures that the learned potential relaxed and DFT didn't. Fixed settings of the search for hops, unless a run says otherwise: BFGS relaxes the defect's forms to 0.015 eV/Å or for 150 steps, whichever comes first. A band starts with 5 to 9 images between its ends, and has springs of 1 eV/Å² and the improved tangent. FIRE moves it to 0.3 eV/Å or for 25 steps, and then, with its top image climbing and looser limits for the others, to 0.04 eV/Å or for 80 steps. A band that passes a resting place is split there. A top image that hasn't settled is then moved on its own, by BFGS. A hop is given up if its ends relax to other places, if over 0.12 eV/Å is left on its top image, or if an atom jumps over 2.2 Å between images. In a larger cell BFGS relaxes each form and saddle to 0.01 eV/Å or for 110 steps, with a saddle kept from moving along its band. Any band still running 120 minutes into the search is stopped, and so is any relaxation at 180 minutes. Within one search, any second potential only recalculates the energies, with no atom moved, and its figures aren't given here."]}, "run_times": {"this_calculation": ["The learned potential PET-MAD, relaxations and nudged elastic bands for a vacancy's hops (63 atoms, minima and saddles relaxed again with 319 atoms): 5.9 min on 16 vCPUs (AMD EPYC).", "The learned potential PET-OMat, relaxations and nudged elastic bands for a vacancy's hops (63 atoms, minima and saddles relaxed again with 319 atoms): 49 s on 16 vCPUs (AMD EPYC).", "Together these used 1.8 vCPU-hours."]}}